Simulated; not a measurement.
{"formula": "Cu5Ga2S7", "space_group": "C2", "property": "electric field gradients and quadrupole couplings", "method": {"name": "r²SCAN", "program": "dft", "known_error": "In our tests on 74 crystals, 83 quadrupole couplings of various elements lay typically 10% from the measured ones, and within 25% four times in five, though small ones can be far off."}, "notes": ["The gradients are for atoms at rest. Vzz is the tensor's principal value of largest size. A coupling is the size of eQVzz/h, for the isotope's tabulated quadrupole moment Q (Stone, IAEA, INDC(NDS)-0833, 2021). A site's number counts its element's sites in the structure's order."], "caution": "Some of these results are doubtful; see the notes after them.", "values": {"sites": {"Cu1": {"Vzz_1e21_V_per_m2": 0.28, "asymmetry": 0.21, "Vzz_axis": "along b", "isotope": "63Cu", "quadrupole_coupling_size_MHz": 1.47, "highest_NQR_line_MHz": 0.74}, "Cu2": {"Vzz_1e21_V_per_m2": -1.78, "asymmetry": 0.71, "Vzz_axis": "at 87° to its shortest bond (to S)", "isotope": "63Cu", "quadrupole_coupling_size_MHz": 9.46, "highest_NQR_line_MHz": 5.11}, "Cu3": {"Vzz_1e21_V_per_m2": -0.25, "asymmetry": 0.88, "Vzz_axis": "at 50° to its shortest bond (to S)", "isotope": "63Cu", "quadrupole_coupling_size_MHz": 1.35, "highest_NQR_line_MHz": 0.758}, "Ga": {"Vzz_1e21_V_per_m2": 2.08, "asymmetry": 0.14, "isotope": "69Ga", "quadrupole_coupling_size_MHz": 8.62, "highest_NQR_line_MHz": 4.32}, "S1": {"Vzz_1e21_V_per_m2": -5.82, "asymmetry": 0.78, "isotope": "33S", "quadrupole_coupling_size_MHz": 9.77, "highest_NQR_line_MHz": 5.36}, "S2": {"Vzz_1e21_V_per_m2": 4.96, "asymmetry": 0.25, "isotope": "33S", "quadrupole_coupling_size_MHz": 8.32, "highest_NQR_line_MHz": 4.2}, "S3": {"Vzz_1e21_V_per_m2": 4.86, "asymmetry": 0.04, "isotope": "33S", "quadrupole_coupling_size_MHz": 8.15, "highest_NQR_line_MHz": 4.08}, "S4": {"Vzz_1e21_V_per_m2": 5.11, "asymmetry": 0.48, "isotope": "33S", "quadrupole_coupling_size_MHz": 8.58, "highest_NQR_line_MHz": 4.45}}}, "structure": {"cell": {"a": 11.772, "b": 5.264, "c": 8.239, "beta": 98.29}, "sites": [["Cu", "2a", 0, 0, 0], ["Cu", "4c", 0.1451, 0.9942, 0.427], ["Cu", "4c", 0.2139, 0.4978, 0.1428], ["Ga", "4c", 0.0719, 0.5046, 0.7179], ["S", "2b", 0, 0.245, 0.5], ["S", "4c", 0.0737, 0.7501, 0.2126], ["S", "4c", 0.1436, 0.2452, 0.9304], ["S", "4c", 0.2152, 0.7493, 0.6423]], "relaxed_in": "r²SCAN", "starting_structure": "a guess, made by putting other elements into another crystal's structure, and relaxing or resizing it with learned potentials"}, "ground_state": {"method": "r²SCAN", "program": "dft", "energy_above_hull_meV_per_atom": 0, "magnetic_order": "none"}, "notes_on_the_results": {"notes": ["At Cu1, a coarser mesh of k-points changes the gradient by 15%.", "At Cu3, a coarser mesh of k-points changes the gradient by 23%.", "By Löwdin's projections, Cu1's d orbitals hold 9.64 electrons, and dxy + dx²−y² − (dxz + dyz)/2 − dz² is +0.02, with z along the axis of Vzz; Cu2's d orbitals hold 9.66 electrons, and dxy + dx²−y² − (dxz + dyz)/2 − dz² is −0.05, with z along the axis of Vzz; Cu3's d orbitals hold 9.64 electrons, and dxy + dx²−y² − (dxz + dyz)/2 − dz² is 0.00, with z along the axis of Vzz. These counts move charge from anions to cations, so they compare only between sites with like neighbours, and to about 0.03 electron. A positive imbalance makes Vzz more positive, but uneven p orbitals, which aren't counted, often outweigh it.", "At Ga, S1, S2, S3 and S4, a coarser mesh of k-points may change the gradient by up to a quarter, or by 0.04 × 10²¹ V/m² where it is small.", "Where the asymmetry is near 1, Vzz's sign and axis say little."]}, "run_times": {"this_property": ["r²SCAN single point with electric field gradients, 2 runs (14 atoms): 26 s (400 k-points) and 51 s (768 k-points) on 16 vCPUs (AMD EPYC).", "r²SCAN single point (14 atoms, 400 k-points): 34 s on 16 vCPUs (AMD EPYC).", "Together these used 30 vCPU-minutes."]}}